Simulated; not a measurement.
{"formula": "Hf3MnAl3Ge2", "space_group": "P-62m", "property": "relaxed structure and formation energy", "method": {"name": "r²SCAN", "program": "dft", "known_error": "On magnetic metals in our tests, it missed measured formation enthalpies by 0.08 eV per atom and volumes by 2% on average. Its competing phases and elements may have used any of our builds. Put on one zero, their energies agreed within 0.13 meV per atom in nine of ten, but about one magnetic run in fifty ended in another state."}, "notes": ["A learned potential took the relaxation's first steps, and DFT finished it. No distortion of lower symmetry was looked for, except any that an order of spins or orbitals brings, so the crystal may be unstable against one.", "The values with spin–orbit coupling rest on a further run, with no atom moved and the spins started along c. All the others leave it out.", "The hull is built from a list of measured and predicted phases of these elements, in the same method. Most of those were relaxed by a learned potential and then loosely by DFT, which in a few left the potential's cell as it was.", "In our tests the cohesive energies of 22 transition metals missed by 0.4 eV per atom on average, and a compound carries its elements' errors in proportion.", "The states at the Fermi level are averaged over about 0.1 eV.", "Our list of phases has no other structure of this formula, so none was compared.", "r²SCAN can give a metal moments that are too large, or that the real one lacks, and can choose the wrong order."], "caution": "Some of these results are doubtful; see the notes after them.", "values": {"formation_energy_eV_per_atom": -0.501, "energy_above_hull_meV_per_atom": 60, "cohesive_energy_eV_per_atom": 5.04, "band_gap_eV": 0.0, "states_at_fermi_level_per_eV_per_atom": 0.36, "unenhanced_sommerfeld_coefficient_mJ_per_K2_per_mol_of_atoms": 0.84, "density_g_per_cm3": 9.05, "volume_Å3_per_atom": 16.66, "magnetic_order": "antiferromagnetic", "kind_of_order_is_decided_in_this_method": false, "net_moment_μB_per_formula_unit": 0.0, "formation_energy_with_spin_orbit_eV_per_atom": -0.502, "band_gap_with_spin_orbit_eV": 0.0, "states_at_fermi_level_with_spin_orbit_per_eV_per_atom": 0.4, "dimensions_of_bonding": 3, "is_polar": false, "nearest_neighbours_Å": {"Mn–Al": 2.5, "Al–Ge": 2.6, "Hf–Mn": 2.63}, "neighbours": {"Hf": "1 Mn at 2.63 Å, 4 Ge at 2.83 Å, 6 Al (4 at 3.03 and 2 at 3.15 Å) and 4 Hf at 3.50 Å", "Mn": "6 Al at 2.50 Å and 3 Hf at 2.63 Å", "Al": "2 Mn at 2.50 Å, 2 Ge at 2.60 Å, 2 Al at 2.64 Å and 6 Hf (4 at 3.03 and 2 at 3.15 Å)", "Ge": "3 Al at 2.60 Å and 6 Hf at 2.83 Å"}, "shortest_distances_of_other_pairs_Å": {"Ge–Ge": 3.81, "Mn–Mn": 3.97}, "lowest_mixture_of_other_formulas": [{"formula": "HfAl3", "space_group": "I4/mmm", "share_of_atoms": 0.427, "formation_energy_eV_per_atom": -0.439, "structure_is_from": "the Materials Project"}, {"formula": "HfMnGe", "space_group": "P-62m", "share_of_atoms": 0.333, "formation_energy_eV_per_atom": -0.632, "structure_is_from": "the Materials Project"}, {"formula": "Hf5Ge4", "space_group": "Pnma", "share_of_atoms": 0.16, "formation_energy_eV_per_atom": -0.763, "structure_is_from": "the Materials Project"}, {"formula": "Hf2AlGe3", "space_group": "Amm2", "share_of_atoms": 0.08, "formation_energy_eV_per_atom": -0.515, "structure_is_by_analogy": true}], "energy_above_that_mixture_meV_per_atom": 60}, "structure": {"cell": {"a": 6.6, "c": 3.973}, "sites": [["Hf", "3f", 0.399, 0, 0], ["Mn", "1a", 0, 0, 0], ["Al", "3g", 0.7691, 0, 0.5], ["Ge", "2d", "1/3", "2/3", 0.5]], "relaxed_in": "r²SCAN", "before_relaxation": {"source": "a calculated one from the Alexandria database", "space_group": "P-62m", "cell": {"a": 6.639, "c": 3.988}, "sites": [["Hf", "3f", 0.3974, 0, 0], ["Mn", "1a", 0, 0, 0], ["Al", "3g", 0.7696, 0, 0.5], ["Ge", "2d", "1/3", "2/3", 0.5]]}}, "notes_on_the_results": {"notes": ["The formation energy is relative to hcp Hf, antiferromagnetic δ-Mn (lower in r²SCAN than its usual form), fcc Al and diamond Ge.", "The magnetic order is undecided, since the lowest states are too close to rank with confidence."]}, "run_times": {"relaxation_and_ground_state": ["The learned potential PET-OMat, first guess at the structure, which DFT may not use (9 atoms): 9 s on 4 vCPUs (AMD EPYC).", "r²SCAN single point, 7 runs: from 15 s (9 atoms, 96 k-points, spin-polarised) to 35 s (18 atoms, 180 k-points, light settings) on 4 vCPUs (AMD EPYC), summing to 2.8 min.", "r²SCAN single point, 4 runs (18 atoms, spin-polarised): from 18 s (180 k-points, light settings) to 55 s (384 k-points) on 16 vCPUs (AMD EPYC), summing to 2.1 min.", "r²SCAN relaxation, 2 runs (9 atoms, 360 k-points): 21 s (4 steps) and 30 s (5 steps) on 4 vCPUs (AMD EPYC).", "r²SCAN relaxation, 6 runs: from 16 s (9 atoms, 832 k-points, 3 steps) to 51 s (18 atoms, 180 k-points, spin-polarised, 7 steps) on 16 vCPUs (AMD EPYC), summing to 3.5 min.", "r²SCAN single point with band energies (18 atoms, 384 k-points, bands at 139 k-points, spin-polarised): 2.5 min on 16 vCPUs (AMD EPYC).", "r²SCAN single point with density of states (18 atoms, 75 k-points, 600-point k-mesh for the density of states, spin-polarised): 55 s on 16 vCPUs (AMD EPYC).", "r²SCAN+SOC single point with density of states (18 atoms, 75 k-points, 600-point k-mesh for the density of states): 3.1 min on 16 vCPUs (AMD EPYC).", "Together these used 3.5 vCPU-hours."]}}